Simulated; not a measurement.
{"series": "N₂ through openings in monolayer 1H-MoS₂", "what_changes": "the opening", "about": "These values are gathered from the members' own records, and the series may have further members that aren't given here. A pair of members is compared in the methods that have both. The methods disagree on it if two put it in opposite orders, each by more than any stated margin, and it's otherwise too close to tell if one is within that margin. Signs are counted likewise. A percentage is null where the mean size is within the margin. Agreement between methods doesn't show that they're right.", "quantities": [{"quantity": "the highest saddle on the lowest way through that was found, over the free gas and the empty sheet (negative where it's no barrier to a molecule that comes from the gas), in eV", "methods_and_checks": ["Plane-wave PAW DFT in VASP 6.6.1, on a neutral, free-standing sheet. r²SCAN+rVV10 (in TaS₂ and NbS₂, rev-vdW-DF2) relaxed the minima and paths, which the learned potential PET-MAD-S 1.6 proposed, and the other functionals are single points at its structures. Energies are static, with no zero-point terms. This kind missed four of its five marks against measurements, in r²SCAN+rVV10, one of them only for want of two rates. The barriers out of bilayer silica's cage for Ar, Kr and Xe are 1% under, 11% over and 22% over those that we infer from release temperatures on Ru (Zhong et al., Adv. Funct. Mater. 29, 1806583), so their rise from Ar to Xe is 57% too steep. Ten wells on graphene are 19% deeper in all than values scaled from graphite's, and neon's twice as deep. Three wells' heights are within 4%. Of twelve measured limits on rates through perfect sheets, ten are met, and for two we have no rate. We found no measured barrier for a known vacancy, boundary or hole, so those are unchecked. The search can miss a lower path or minimum. Eight random cases were searched again, harder and from another seed: seven gave the same within 2 meV, and one a top 16% higher. In cells 1.8 times as large, three cases on graphene and h-BN had tops and wells within 7%. The other functionals are at the main one's lattice constant, so part of their spread is strain. In graphene and h-BN, RPBE gains about 0.8 eV for each Å by which the sheet's bonds lengthen in all, which can be most of a low barrier, and rev-vdW-DF2 a third of that. On the chalcogenides that turns the relaxations' noise into up to 0.01 eV, or all of helium's well. "], "members": [{"member": "a 21.8° tilt boundary of pentagons and heptagons, with S–S bonds", "note": "The gas bonds to the opening on its way, so it may stay there, and block it or react further, instead of passing. The search met a minimum in which the gas has bonded to the sheet, 3.65 eV over the free gas in r²SCAN+rVV10, which includes any change in the sheet's own form.", "r²SCAN+rVV10": 4.57, "HSE06+D3(BJ)": 4.77, "rev-vdW-DF2": 4.23, "RPBE+D3(0)": 4.67}, {"member": "no defect", "note": "There is no barrier to give, as the learned potential found no way on which the gas came through whole and left the sheet's atoms in their places. DFT didn't test that."}, {"member": "one Mo vacancy", "note": "The gas bonds to the opening on its way, so it may stay there, and block it or react further, instead of passing. The search met a minimum in which the gas has bonded to the sheet, 2.74 eV over the free gas in r²SCAN+rVV10, which includes any change in the sheet's own form.", "r²SCAN+rVV10": 3.38, "HSE06+D3(BJ)": 3.11, "rev-vdW-DF2": 3.19, "RPBE+D3(0)": 3.76}, {"member": "one S vacancy in the upper face", "note": "There is no barrier to give, as the learned potential found no way on which the gas came through whole and left the sheet's atoms in their places. DFT didn't test that. The search met a minimum in which the gas has bonded to the sheet, 0.17 eV over the free gas in r²SCAN+rVV10, which includes any change in the sheet's own form. The barrier to that wasn't calculated."}, {"member": "two S vacancies, one in each face and as close as they can be", "note": "The gas bonds to the opening on its way, so it may stay there, and block it or react further, instead of passing. The search met a minimum in which the gas has bonded to the sheet, 2.41 eV under the free gas in r²SCAN+rVV10, which includes any change in the sheet's own form.", "r²SCAN+rVV10": 0.74, "HSE06+D3(BJ)": 0.72, "rev-vdW-DF2": 0.72, "RPBE+D3(0)": 0.85}, {"member": "a vacancy of one Mo and three of its S neighbours (cut from the upper face)", "note": "There is no barrier to give, as the learned potential found no way on which the gas came through whole and left the sheet's atoms in their places. DFT didn't test that. The search met a minimum in which the gas has bonded to the sheet, 0.00 eV over the free gas in r²SCAN+rVV10, which includes any change in the sheet's own form. The barrier to that wasn't calculated."}, {"member": "a vacancy of one Mo and all its six S neighbours", "note": "The gas bonds to the opening on its way, so it may stay there, and block it or react further, instead of passing. The search met a minimum in which the gas has bonded to the sheet, 2.04 eV under the free gas in r²SCAN+rVV10, which includes any change in the sheet's own form. ", "r²SCAN+rVV10": 0.036, "HSE06+D3(BJ)": -0.063, "rev-vdW-DF2": 0.05, "RPBE+D3(0)": 0.131}, {"member": "a hole of one ring (three Mo and three S columns)", "note": "In r²SCAN+rVV10 the path's images show no hump of over 0.02 eV, so no saddle was climbed. The gas bonds to the opening on its way, so it may stay there, and block it or react further, instead of passing. The search met a minimum in which the gas has bonded to the sheet, 0.94 eV under the free gas in r²SCAN+rVV10, which includes any change in the sheet's own form. 1 of the proposed minima didn't relax in DFT, and could be lower."}], "agreement": {"margin": 0.05, "all methods": {"on_each_member's_sign": {"agree": 3, "disagree": 1}, "on_each_pair's_order": {"agree": 6, "disagree": 0}}, "HSE06+D3(BJ) against r²SCAN+rVV10": {"on_each_member's_sign": {"agree": 3, "disagree": 0, "too_close_to_tell": 1}, "on_each_pair's_order": {"agree": 6, "disagree": 0}, "mean_difference": -0.0473, "mean_absolute_difference_as_percent_of_the_mean_size": 6.7, "mean_absolute_difference_in_changes_between_members_as_percent_of_their_mean_size": 9.2}, "rev-vdW-DF2 against r²SCAN+rVV10": {"on_each_member's_sign": {"agree": 3, "disagree": 0, "too_close_to_tell": 1}, "on_each_pair's_order": {"agree": 6, "disagree": 0}, "mean_difference": -0.134, "mean_absolute_difference_as_percent_of_the_mean_size": 6.5, "mean_absolute_difference_in_changes_between_members_as_percent_of_their_mean_size": 7.6}, "RPBE+D3(0) against r²SCAN+rVV10": {"on_each_member's_sign": {"agree": 3, "disagree": 0, "too_close_to_tell": 1}, "on_each_pair's_order": {"agree": 6, "disagree": 0}, "mean_difference": 0.171, "mean_absolute_difference_as_percent_of_the_mean_size": 7.9, "mean_absolute_difference_in_changes_between_members_as_percent_of_their_mean_size": 5.3}}}, {"quantity": "the lowest unbonded minimum that was found at the opening before any hump of the way through, from above, over the free gas and the empty sheet (negative where it binds), in eV", "methods_and_checks": ["Plane-wave PAW DFT in VASP 6.6.1, on a neutral, free-standing sheet. r²SCAN+rVV10 (in TaS₂ and NbS₂, rev-vdW-DF2) relaxed the minima and paths, which the learned potential PET-MAD-S 1.6 proposed, and the other functionals are single points at its structures. Energies are static, with no zero-point terms. This kind missed four of its five marks against measurements, in r²SCAN+rVV10, one of them only for want of two rates. The barriers out of bilayer silica's cage for Ar, Kr and Xe are 1% under, 11% over and 22% over those that we infer from release temperatures on Ru (Zhong et al., Adv. Funct. Mater. 29, 1806583), so their rise from Ar to Xe is 57% too steep. Ten wells on graphene are 19% deeper in all than values scaled from graphite's, and neon's twice as deep. Three wells' heights are within 4%. Of twelve measured limits on rates through perfect sheets, ten are met, and for two we have no rate. We found no measured barrier for a known vacancy, boundary or hole, so those are unchecked. The search can miss a lower path or minimum. Eight random cases were searched again, harder and from another seed: seven gave the same within 2 meV, and one a top 16% higher. In cells 1.8 times as large, three cases on graphene and h-BN had tops and wells within 7%. The other functionals are at the main one's lattice constant, so part of their spread is strain. In graphene and h-BN, RPBE gains about 0.8 eV for each Å by which the sheet's bonds lengthen in all, which can be most of a low barrier, and rev-vdW-DF2 a third of that. On the chalcogenides that turns the relaxations' noise into up to 0.01 eV, or all of helium's well. "], "members": [{"member": "a 21.8° tilt boundary of pentagons and heptagons, with S–S bonds", "r²SCAN+rVV10": -0.112, "HSE06+D3(BJ)": -0.157, "rev-vdW-DF2": -0.111, "RPBE+D3(0)": -0.124}, {"member": "no defect", "r²SCAN+rVV10": -0.091, "HSE06+D3(BJ)": -0.141, "rev-vdW-DF2": -0.091, "RPBE+D3(0)": -0.11}, {"member": "one Mo vacancy", "r²SCAN+rVV10": -0.096, "HSE06+D3(BJ)": -0.142, "rev-vdW-DF2": -0.093, "RPBE+D3(0)": -0.105}, {"member": "one S vacancy in the upper face", "r²SCAN+rVV10": -0.147, "HSE06+D3(BJ)": -0.206, "rev-vdW-DF2": -0.139, "RPBE+D3(0)": -0.156}, {"member": "two S vacancies, one in each face and as close as they can be", "r²SCAN+rVV10": -0.145, "HSE06+D3(BJ)": -0.202, "rev-vdW-DF2": -0.137, "RPBE+D3(0)": -0.154}, {"member": "a vacancy of one Mo and three of its S neighbours (cut from the upper face)", "r²SCAN+rVV10": -0.143, "HSE06+D3(BJ)": -0.207, "rev-vdW-DF2": -0.128, "RPBE+D3(0)": -0.142}, {"member": "a vacancy of one Mo and all its six S neighbours", "r²SCAN+rVV10": -0.133, "HSE06+D3(BJ)": -0.193, "rev-vdW-DF2": -0.122, "RPBE+D3(0)": -0.142}, {"member": "a hole of one ring (three Mo and three S columns)"}], "agreement": {"margin": 0.02, "all methods": {"on_each_member's_sign": {"agree": 7, "disagree": 0}, "on_each_pair's_order": {"agree": 10, "disagree": 0, "too_close_to_tell": 11}}, "HSE06+D3(BJ) against r²SCAN+rVV10": {"on_each_member's_sign": {"agree": 7, "disagree": 0}, "on_each_pair's_order": {"agree": 12, "disagree": 0, "too_close_to_tell": 9}, "mean_difference": -0.0544, "mean_absolute_difference_as_percent_of_the_mean_size": 43.9, "mean_absolute_difference_in_changes_between_members_as_percent_of_their_mean_size": 31.6}, "rev-vdW-DF2 against r²SCAN+rVV10": {"on_each_member's_sign": {"agree": 7, "disagree": 0}, "on_each_pair's_order": {"agree": 10, "disagree": 0, "too_close_to_tell": 11}, "mean_difference": 0.00657, "mean_absolute_difference_as_percent_of_the_mean_size": 5.3, "mean_absolute_difference_in_changes_between_members_as_percent_of_their_mean_size": 23.6}, "RPBE+D3(0) against r²SCAN+rVV10": {"on_each_member's_sign": {"agree": 7, "disagree": 0}, "on_each_pair's_order": {"agree": 10, "disagree": 0, "too_close_to_tell": 11}, "mean_difference": -0.00943, "mean_absolute_difference_as_percent_of_the_mean_size": 7.8, "mean_absolute_difference_in_changes_between_members_as_percent_of_their_mean_size": 22.2}}}]}